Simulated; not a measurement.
{"compound": "Zn(C9H7N2)2", "formula": "C18H14N4Zn", "g_per_mol": 351.7, "ligands_with_charges_guessed_from_their_bond_lengths": {"C9H7N2": "c1ccc(-c2ccc[n-]2)nc1, bound by 2 N"}, "crystal": "The start is a measured structure (at 173 K, Wang et al., 2009, doi:10.1039/b908876h; COD 7104707). As it's used here, it's in P4_12_12 and is made of molecules, with 4 C18H14N4Zn in a primitive cell.", "method": "Plane-wave PAW DFT in VASP 6.6.1, at 520 eV, without spin–orbit coupling. rev-vdW-DF2 relaxed the crystal, with its cell and in its starting symmetry unless a mode at Γ proved clearly unstable, and the free molecule. r²SCAN-D4, r²SCAN+rVV10 and, in all but the dearest crystals, PBE0-D4 are single points on those structures. The compound is taken to stay this crystal and to evaporate whole: melting, other crystal forms, the loss of a ligand and decomposition weren't calculated, so a value doesn't show that it can be sublimed. Each molecule is in a cube that keeps it over 9 Å from its images, with a dipole correction. The crystal's k-mesh is 2×2×1 for its energies, in a primitive cell of 8.1×8.1×24.0 Å, and repeats over at least 10.5 Å for its relaxation. PBE0's exact exchange is cut off at 7 Å in both phases. No larger or smaller molecule was tried in the vapour. Its vibrations weren't calculated, so it has no vapour pressure, and the crystal's stability is untested.", "known_errors": ["In a check against measurements, rev-vdW-DF2 met our marks for enthalpies and temperatures, but missed our mark for changes between like compounds. They're mostly halides, carbonyls, cyclopentadienyls and β-diketonates, with no amide or alkoxide. Some vibrations, single points and gases' shapes were redone after its first scores.", "On 69 measured crystals the enthalpy's mean error was 13% in rev-vdW-DF2, 13% in r²SCAN-D4, 19% in r²SCAN+rVV10 and 11% in PBE0-D4, with biases of +8%, +3%, +17% and +3%. Part of that is the measurements', as two of one compound differ by 13% on average, in the 39 that have several. In rev-vdW-DF2 the change between 92 like pairs was off by 14 kJ/mol (81% of its mean size), with the right sign in 40 of the 53 changes of 10 kJ/mol or more.", "On 29, the kelvins at which a measured pressure is reached were off by 8%, 12%, 8% and 12%, in that order of methods, and the pressures by a mean 1.0, 1.6, 1.0 and 1.7 powers of ten. For the 16 metal-organics, hypothetical packings included, log10 of the calculated pressure over the measured one averaged +1.2, +1.9, +0.1 and +2.4, and 9 M(acac)3's entropies of sublimation were 12 to 20% too high, which r²SCAN+rVV10's high enthalpies offset.", "Hypothetical packings were off by 24% in 25 enthalpies and 15% in 6 temperatures, in rev-vdW-DF2. The worst temperature, ZrBr4's, was off by -44%.", "A second DFT program, our DFT code, repeated 44 early crystals' static energies on the same structures. It differed by a mean 1.5% in r²SCAN+rVV10, but was always lower in rev-vdW-DF2: by 4 to 7% for compounds with carbon, and by up to 18% for halides.", "In small crystals, 680 eV (six tested) or finer grids (five) moved the static energies by 0.6% at most. Another 3 Å on the least vacuum and the mesh's least repeat (eleven) moved them by up to 0.3%, or 2% in SbI3. A larger cell for the vibrations moved six crystals' entropies by up to 1.6%, and their lowest optical modes by up to 7%, but in 39 whose first cell had forces of over 0.04 eV/Å it moved the entropy by up to 6%, and in 17 of those a low mode by 10 to 58%. ", "For a random 30 early molecules of over 35 atoms, a longer search of the gas's shapes, from another seed, gained at most 0.6 kJ/mol (0.3% of the static energy). "], "spin": {"net_unpaired_electrons": "0", "about": "No other spin of the crystal's own molecule was calculated."}, "sublimation": [{"change": "Zn(C9H7N2)2, crystal → Zn(C9H7N2)2, gas", "static_energy_kJ_per_mol": {"rev-vdW-DF2": 146.5, "r²SCAN-D4": 146.8, "r²SCAN+rVV10": 155.8, "PBE0-D4": 150.8, "range": "9.3 kJ/mol, 6% of their mean size"}, "enthalpy_at_298_K_kJ_per_mol_guessed_as_2RT_less": {"rev-vdW-DF2": 141.6, "r²SCAN-D4": 141.8, "r²SCAN+rVV10": 150.8, "PBE0-D4": 145.9, "range": "9.2 kJ/mol, 6% of their mean size"}}], "parts_of_the_first_static_energy_kJ_per_mol": {"parting_the_rigid_molecules_in_rev-vdW-DF2": 150.3, "their_relaxing_in_the_gas_in_rev-vdW-DF2": -3.8, "the_D4_term_of_r²SCAN-D4": 81.9, "the_D4_term_of_PBE0-D4": 136.5}, "in_rev-vdW-DF2": {"mean_bonds_Å": {"measured": {"Zn–N": 1.998}, "relaxed_crystal": {"Zn–N": 1.997}, "gas": {"Zn–N": 2.005}}, "crystal": {"density_g_per_cm3": 1.469, "short_contacts_between_molecules_Å": {"C···H": 2.44, "N···H": 2.4, "C···C": 3.43, "Zn···C": 3.93}, "space_group": "P4_12_12", "hall_symbol": "P 4abw 2nw", "cell_Å_and_degrees": [8.149, 8.149, 23.953, 90.0, 90.0, 90.0], "fractional_sites": "Zn 0.5569 0.5569 0.0000; N 0.4107 0.5276 0.9316; N 0.4594 0.7756 0.0036; C 0.2085 0.5428 0.8388; C 0.3007 0.4010 0.8496; C 0.3609 0.0346 0.0102; C 0.2189 0.6759 0.8748; C 0.2829 0.9592 0.9643; C 0.4004 0.3989 0.8965; C 0.4683 0.9182 0.0331; C 0.3219 0.6670 0.9218; C 0.3465 0.7992 0.9611; H 0.1300 0.5481 0.8020; H 0.2970 0.2953 0.8217; H 0.3410 0.1585 0.0256; H 0.1487 0.7879 0.8672; H 0.1902 0.0135 0.9372; H 0.4753 0.2918 0.9070; H 0.5502 0.9302 0.0689"}, "gas": {"Zn(C9H7N2)2": {"search": "The learned potential OrbMol-v2 relaxed 8 shaken starts, with any groups turned, and no other isomer tried. DFT relaxed the shape that it has in the crystal's start, and the potential's lowest. They ended within 0.3 kJ/mol.", "ligand_atoms_at_bonding_distance": "Zn has 4 N", "dipole_D": 4.09, "structure_Å": "Zn 0.261 0.214 -0.408; N -0.717 -1.607 -0.455; N 0.074 1.079 1.460; N -0.996 0.693 -1.810; N 2.163 0.265 -0.015; C -2.309 -3.847 -0.807; C 0.268 2.172 3.999; C -1.257 -3.866 0.124; C -0.987 2.024 3.387; C -2.441 1.409 -3.398; C 4.397 0.197 0.338; C -2.549 -2.707 -1.553; C 1.412 1.774 3.331; C -2.792 0.087 -3.073; C 3.804 0.744 1.489; C -0.490 -2.719 0.262; C -1.030 1.472 2.116; C -1.335 1.741 -2.601; C 3.356 -0.083 -0.560; C -1.734 -1.569 -1.370; C 1.307 1.219 2.037; C -1.883 -0.334 -2.087; C 2.421 0.775 1.247; H -2.936 -4.731 -0.944; H 0.343 2.602 5.000; H -1.041 -4.749 0.724; H -1.907 2.330 3.886; H -2.925 2.055 -4.125; H 5.456 0.023 0.166; H -3.358 -2.672 -2.283; H 2.397 1.883 3.786; H -3.606 -0.495 -3.498; H 4.315 1.077 2.390; H 0.345 -2.671 0.966; H -1.975 1.333 1.584; H -0.775 2.673 -2.567; H 3.413 -0.508 -1.559"}}}, "run_times": ["r²SCAN single point on a molecule, to choose its spin, in VASP (37 atoms): 57 s on 16 vCPUs (AMD EPYC).", "rev-vdW-DF2 relaxation of a crystal and its cell in VASP (148 atoms): 1,698 s on 16 vCPUs (AMD EPYC).", "single points on a crystal, up to r²SCAN+rVV10, in VASP (148 atoms): 352 s on 16 vCPUs (AMD EPYC).", "single points on a crystal, up to PBE0, in VASP (148 atoms): 5,045 s on 16 vCPUs (AMD EPYC).", "rev-vdW-DF2 single point on a molecule in its crystal's shape, in VASP (37 atoms): 156 s on 16 vCPUs (AMD EPYC).", "a search of a molecule's shapes, with the learned potential OrbMol-v2 (37 atoms): 29 s on 8 vCPUs (AMD EPYC).", "rev-vdW-DF2 relaxation of a molecule in VASP, 2 runs (37 atoms): 988 to 1,541 s each on 16 vCPUs (AMD EPYC).", "single points on a molecule, up to r²SCAN+rVV10, in VASP (37 atoms): 678 s on 16 vCPUs (AMD EPYC).", "single points on a molecule, up to PBE0, in VASP (37 atoms): 408 s on 16 vCPUs (Intel Xeon)."]}